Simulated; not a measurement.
{"formula": "Ce2YTiN5", "space_group": "Cmc2_1", "property": "effective masses", "method": {"name": "r²SCAN without spin–orbit coupling or phonons, as the bare bands' conductivity masses, averaged over each edge's carriers at 300 K", "program": "The DFT code and BoltzTraP2 26.3.1"}, "notes": ["A carrier's mass is the harmonic mean over directions.", "The distance to the next band is the least at one k-point, among the states within 0.1 eV of the edge.", "Values are capped at 50 mₑ. A heavier mass is only rough, and the interpolation's noise can make it far too light.", "Coordinates of k are in the reciprocal axes of the conventional cell.", "The remaining notes are on the crystal's structure and ground state.", "The gap in r²SCAN is typically 20 to 30% too narrow, by our tests."], "caution": "Some of these results are doubtful; see the notes after them.", "structure": {"cell": {"a": 3.487, "b": 13.497, "c": 11.098}, "sites": [["Ce", "4a", 0, 0.127, 0], ["Ce", "4a", 0, 0.1322, 0.4638], ["Y", "4a", 0, 0.2297, 0.7219], ["Ti", "4a", 0, 0.4964, 0.2244], ["N", "4a", 0, 0.0564, 0.6706], ["N", "4a", 0, 0.2816, 0.0667], ["N", "4a", 0, 0.2862, 0.3667], ["N", "4a", 0, 0.3842, 0.6364], ["N", "4a", 0, 0.4683, 0.8929]], "relaxed_in": "r²SCAN", "starting_structure": "a calculated one from the Alexandria database"}, "values": {"electron_mass_mₑ": 5.6, "electron_masses_by_direction_mₑ": {"along c": 3.6, "along a": 3.9, "along b": "over 50"}, "electron_density_of_states_mass_mₑ": 7.2, "effective_density_of_conduction_states_at_300_K_per_cm3": 4.9e+20, "conduction_bottom_at": "near k = (0, 0.5, 0)", "distance_to_the_next_conduction_band_eV": 0.0, "hole_mass_mₑ": 2.2, "hole_masses_by_direction_mₑ": {"along c": 2.0, "along a": 2.2, "along b": 2.3}, "hole_density_of_states_mass_mₑ": 2.9, "effective_density_of_valence_states_at_300_K_per_cm3": 1.3e+20, "valence_top_at": "zone-boundary point k = (0.5, 0.5, 0)", "distance_to_the_next_valence_band_eV": 0.0}, "ground_state": {"method": "r²SCAN", "program": "dft", "energy_above_hull_meV_per_atom": 81, "magnetic_order": "none"}, "notes_on_the_results": {"notes": ["Electrons, whose edge lies at a point near k = (0, 0.5, 0): 3.64 mₑ along c, 3.88 along a and 390 along b, with a harmonic mean of 5.61. Their density-of-states mass, with all bands and valleys, is 7.23 mₑ. At the edge's own wavevector, the next band lies 0.15 eV higher. Among the states within 0.1 eV of the edge, that vertical distance falls to zero.", "HSE06 puts the conduction bottom at Γ, so the electrons' masses may differ from these.", "The gap of these bands, 1.30 eV, is well under HSE06's with spin–orbit coupling, 2.21, so their edges may be other states than the real ones, or have other shapes.", "The conduction band may be cerium's 4f, which r²SCAN misplaces."], "on_the_method": {"known_error": "We have no test on bands as narrow as its electrons', whose masses depend strongly on the functional, and whose real carriers often hop as small polarons."}}, "run_times": {"this_property": ["r²SCAN single point with band energies, 5 runs (18 atoms, 40 k-points): from 11 s (bands at 50 k-points) to 70 s (bands at 320 k-points) on 16 vCPUs (Intel Xeon), summing to 3.6 min.", "BoltzTraP2, band interpolation and Boltzmann transport (18 atoms, 20 bands, 518 irreducible k-points): 8 s on 4 vCPUs (Intel Xeon).", "Together these used 59 vCPU-minutes."]}}